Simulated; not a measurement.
{"formula": "Sr3AlHO4", "space_group": "I4/mcm", "property": "lattice thermal conductivity", "of": {"temperature_K": 600}, "method": {"name": "the phonons' Boltzmann equation with three-phonon, four-phonon and isotope scattering, and wave-like tunnelling between branches, on forces from r²SCAN", "program": "The DFT code, phono3py 4.13 and FourPhonon 1.3, with our own scripts for the force constants", "known_error": "In our tests near 300 K, some in PBEsol, crystals that were too anharmonic for this method or had imaginary modes came out at 0.3 to 4 times the measured value."}, "notes": ["The crystal is taken as perfectly ordered, and any mixing of its elements on one kind of site, as in a solid solution, would usually lower the conductivity, and greatly if their masses differ widely.", "An element's sites are numbered in the order in which the structure lists them.", "Wavevectors q are in the reciprocal axes of the conventional cell.", "The remaining notes are on the crystal's structure and ground state.", "The gap in r²SCAN is typically 20 to 30% too narrow, by our tests."], "caution": "Some of these results are doubtful; see the notes after them.", "structure": {"cell": {"a": 6.735, "c": 11.178}, "sites": [["Sr", "4a", 0, 0, 0.25], ["Sr", "8h", 0.1681, 0.6681, 0], ["Al", "4b", 0, 0.5, 0.25], ["O", "16l", 0.1428, 0.6428, 0.3518], ["H", "4c", 0, 0, 0]], "relaxed_in": "r²SCAN", "starting_structure": "a calculated one from the Open Quantum Materials Database"}, "values": {"conductivity_W_per_m_K": null}, "ground_state": {"method": "r²SCAN", "program": "dft", "energy_above_hull_meV_per_atom": 0, "magnetic_order": "none"}, "notes_on_the_results": {"notes": ["The conductivity isn't settled, since at 600 K the calculated widths of its phonons are on average 10.0% of their frequencies, and we trust this perturbation theory only up to 8%. Without four-phonon scattering, whose calculated rates are unsure once they are so high, the mean width would be 5.0%. The fitted force constants give no imaginary phonon.", "The solution itself came to 1.29 W/(m K), as a mean over directions. That and the figures below may be far off, and count as no values. In our tests, crystals that were too anharmonic mostly came out at 0.4 to 0.9 times their measured conductivities, but CuI at 4 times. The force constants were fitted to the forces in 66 randomly displaced supercells, with Born charges found by perturbation theory with r²SCAN.", "By direction, the solution came to 1.23 W/(m K) in the plane of a and b, and 1.40 along c.", "The heat capacity is 2.68 MJ/(m³ K). In displacements as large as classical thermal motion's, the cubic forces are 22% of the harmonic ones. The strongest bonds set that figure, which says little of a loosely held atom. Over all the modes, most of which carry little heat, the phonons' widths are on average 10.0% of their frequencies, and would be 5.0% without four-phonon scattering. Four-phonon collisions make 34% of the scattering of those that carry the heat.", "Half of the heat is carried by phonons below 98 cm⁻¹, and nine tenths below 464, in a spectrum that reaches 1062 and whose widest gap runs from 830 to 974. Half is carried by free paths of over 1.3 nm, in modes that hold 2.2% of the heat capacity. Half is carried by phonons that are faster than 2.7 km/s, and half by those that live longer than 0.72 ps. These medians follow whichever modes still carry the heat, so more scattering can raise them.", "By frequency, in steps of 100 cm⁻¹ from zero, the shares of the heat are 50, 18, 11, 5, 7, 0, 1 and 3%, with 4% above 800. By branch, counted from the lowest at each wavevector, the first 6 carry 14, 17, 16, 1, 1 and 1%, and the other 48 together 50%.", "These are the 8 modes with the largest shares of the heat on this mesh of 490 wavevectors, each with its number of equivalent wavevectors, its frequency, speed and lifetime, and their joint share: branch 3 at q = (0, 0, 1/5), ×2, 40 cm⁻¹, 6.5 km/s, 12 ps, 6.8%; branch 3 at q = (1/7, 0, 0), ×4, 39 cm⁻¹, 5.3 km/s, 3.9 ps, 3.8%; branch 2 at q = (1/7, 0, 1/5), ×8, 34 cm⁻¹, 3.5 km/s, 4.8 ps, 3.2%; branch 2 at q = (1/7, 0, 0), ×4, 27 cm⁻¹, 3.7 km/s, 6.2 ps, 3.0%; branch 1 at q = (1/7, 0, 0), ×4, 25 cm⁻¹, 3.5 km/s, 6.4 ps, 2.6%; branch 3 at q = (1/7, 0, 1/5), ×8, 56 cm⁻¹, 5.6 km/s, 1.4 ps, 2.5%; branch 1 at q = (1/7, 0, 1/5), ×8, 31 cm⁻¹, 3.2 km/s, 4.3 ps, 2.4%; branch 2 at q = (1/7, 1/7, 1/5), ×8, 41 cm⁻¹, 3.2 km/s, 4.3 ps, 2.3%. The modes nearest Γ also stand for the longer waves that the mesh misses, so their shares, and those of the lowest frequencies, depend on the mesh. The four-phonon rates are sampled at random, so the lifetime and share of a mode that is scattered mostly that way can be far off.", "It would be 40% higher without four-phonon scattering, the same with one isotope of each element, and the same by relaxation times. Tunnelling between modes gives 41% of it, or 0.53 W/(m K), which is left out of the shares of the heat above. Our own correction for the longest sound waves, which phono3py's mesh samples poorly, gives 7% of the conductivity. In grains of 100 nm, whose walls scatter every phonon, it is 1.22 W/(m K), or 95% as much. That includes 0.53 W/(m K) of tunnelling, which was calculated again with the walls' scattering added to the modes' widths. Of the heat in those grains, tunnelling aside, half is carried below 120 cm⁻¹ and nine tenths below 472, and the lowest three branches carry 42%. With tunnelling, the conductivity within such a grain is 1.18 W/(m K) along a, 1.18 along b and 1.28 along c. Tunnelling isn't calculated again for the mean values without four-phonon scattering and with one isotope of each element, but is held at 0.53 W/(m K).", "By the fitted force constants, the lowest optical mode at Γ is 75 cm⁻¹, with 83% of its kinetic energy on Sr (79% on Sr1) and 17% on O; and the lowest mode of the waves that double the cell, at the zone-boundary point q = (0, 0, 1), is 65 cm⁻¹, with 54% of its kinetic energy on O and 44% on Sr (44% on Sr1). A mode can be low because its atoms are heavy, so these shares needn't show which atom is held most loosely.", "At 600 K its phonons are strongly damped. Heat then also shifts their frequencies, which is left out, and can change the value by a third or more. Hydrogen's zero-point motion is large, and its effect on the force constants is left out. In our test, r²SCAN gave LiH 1.5 times its measured conductivity, and NaH 3 times a pressed pellet's.", "A separate calculation of its harmonic spectrum, by frozen waves, found no imaginary mode at its own wavevectors."]}, "run_times": {"this_property": ["Drawing of randomly displaced supercells: 1 s on 4 vCPUs (Intel Xeon).", "r²SCAN single point, 32 runs: from 7 s (72 atoms, 4 k-points) to 25 s (90 atoms, 9 k-points) on 16 vCPUs, summing to 6.7 min.", "r²SCAN single point, 38 runs: from 15 s (72 atoms, 2 k-points) to 26 s (90 atoms, 2 k-points) on 4 vCPUs (AMD EPYC), summing to 12 min.", "r²SCAN DFPT permittivity and Born charges with their ground state (18 atoms, 32 k-points, further k-points of its own for the field's response): 13 s on 16 vCPUs (Intel Xeon).", "phono3py and FourPhonon, phonon Boltzmann transport with three-phonon scattering and randomly sampled four-phonon processes, after a fit of force constants to given forces (18 atoms, 490 three-phonon q-points): 3.5 min on 16 vCPUs (AMD EPYC).", "Together these used 3.6 vCPU-hours."]}}